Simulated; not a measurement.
{"formula": "Ge2TeSe", "space_group": "Pmc2_1", "property": "piezoelectric response", "method": {"name": "r²SCAN+rVV10, from the Berry phases and stresses of strained cells, the Born charges and the vibrations at Γ, at 0 K, with the response to a field in r²SCAN", "program": "dft", "known_error": "In our tests of r²SCAN on three crystals like wurtzite, d₃₃ was 2 to 20% from the measured one, and a soft crystal's coefficients, or those whose electrons' and atoms' parts largely cancel, can be much further off."}, "notes": ["The coefficients are the independent ones of one domain, in Voigt's notation, with x along a and y in the plane of a and b. e is for a held strain, and d for a free crystal.", "The values leave out spin–orbit coupling."], "caution": "The crystal's structure or ground state is in some doubt; see the notes after the results.", "values": {"largest_longitudinal_e_C_per_m2": 2.99, "largest_longitudinal_d_pC_per_N": 153, "largest_shear_d_pC_per_N": 409, "size_of_hydrostatic_d_pC_per_N": 3.8, "largest_longitudinal_g_mV_m_per_N": 90.5, "largest_thickness_coupling_k2_percent": 13.2, "largest_shear_thickness_coupling_k2_percent": 49.5, "largest_clamped_film_e31f_C_per_m2": 6.11, "largest_harvesting_figure_GPa": 21.1, "e_C_per_m2": {"e15": -3.35, "e24": -3.42, "e31": -0.9, "e32": 0.15, "e33": -0.31}, "d_pC_per_N": {"d15": -355, "d24": -409, "d31": -13.3, "d32": 11.7, "d33": -2.2}, "elastic_constants_GPa": {"C11": 97.4, "C12": 34.8, "C13": 2.9, "C22": 52.0, "C23": -4.0, "C33": 103, "C44": 8.4, "C55": 9.5, "C66": 52.9}}, "structure": {"cell": {"a": 4.072, "b": 4.213, "c": 11.829}, "sites": [["Ge", "2a", 0, 0.0604, 0], ["Ge", "2b", 0.5, 0.4622, 0.2355], ["Te", "2a", 0, 0.0589, 0.7636], ["Se", "2b", 0.5, 0.4644, 0.0196]], "relaxed_in": "r²SCAN+rVV10", "starting_structure": "a calculated one from the Alexandria database"}, "ground_state": {"method": "r²SCAN+rVV10", "program": "dft", "energy_above_hull_meV_per_atom": 66, "magnetic_order": "none"}, "notes_on_the_results": {"notes": ["The longitudinal e is largest in size along (x, y, z) = (0.81, 0.00, 0.59), at −2.99 C/m². Of that, −0.44 comes from the electrons with the atoms held, and −2.55 from the atoms' shifts, to which the vibration at 94 cm⁻¹ (58% Se and 41% Ge, by kinetic energy) gives −1.62.", "A plate's most nearly longitudinal thickness vibration has a coupling k² of up to 13.2%, with the plate's normal along (x, y, z) = (0.73, 0.00, 0.69). Along it, the static permittivity with the cell held is 99.6, and the stiffness against stretching is 61 GPa. A shear thickness vibration's k² is up to 49.5%, with the normal along a. Its motion is along (x, y, z) = (0.00, 0.00, 1.00), with an e of 3.35 C/m² in size and a stiffness at zero field of 9.5 GPa. The static permittivity along that normal is 137.", "In a film that its substrate holds in the plane, the transverse coefficient e₃₁,f, which is the charge on its faces for a stretch in the plane, is up to 6.11 C/m² in size, with the film's normal along (x, y, z) = (0.00, 0.96, 0.29). With that normal, e₃₁,f is +6.11 C/m² for a stretch along (x, y, z) = (0.00, −0.29, 0.96), against +0.36 for one across that. Of the +6.11, +1.24 comes from the electrons with the atoms held, and +4.87 from the atoms' shifts, to which the vibration at 46 cm⁻¹ (63% Ge and 29% Te, by kinetic energy) gives +3.81. The harvesting figure e₃₁,f²/ε is up to 21.1 GPa, with the normal along (x, y, z) = (0.92, 0.00, 0.40), where e₃₁,f is 5.52 C/m² in size and the film's relative permittivity is 163.", "In size, the largest longitudinal d is 153 pC/N, along (x, y, z) = (0.00, 0.81, 0.58). The largest voltage coefficient g of a plate with electrodes on its faces, which is d over the free crystal's permittivity, both along its normal, is 90.5 mV m/N, along (x, y, z) = (0.66, 0.00, 0.75). The largest shear coefficient of any cut is 409 pC/N in size, with the field along b, and the shear in a plane that contains the field. The hydrostatic coefficient, which is the polarisation that an equal pressure on all sides gives, is 3.8 pC/N in size. For a field along the polar axis, in whichever sense gives the larger result, the least of the three principal strain coefficients is −11.7 pC/N.", "The remaining notes are on the crystal's structure and ground state.", "In r²SCAN+rVV10, a gap as narrow as this crystal's is often half the real one, or less."]}, "run_times": {"this_property": ["r²SCAN+rVV10 finite-difference Γ-point phonons with their ground state, 2 runs (8 atoms): 95 s (196 k-points) and 6.0 min (792 k-points) on 16 vCPUs (AMD EPYC).", "r²SCAN DFPT permittivity and Born charges with their ground state (8 atoms, 196 k-points, 2,166-point k-mesh for the density and further k-points of its own for the field's response): 2.2 min on 16 vCPUs (AMD EPYC).", "r²SCAN+rVV10 single point with Berry-phase polarisation, 7 runs (8 atoms, 484 k-points): 52 to 78 s each on 16 vCPUs (AMD EPYC), summing to 7.9 min.", "Together these used 4.7 vCPU-hours."]}}